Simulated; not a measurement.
{"material": "LaOs₂ on 3C-SiC(110)", "family": "contacts to silicon carbide", "design": {"semiconductor": "3C-SiC", "face": "(110)", "contact": "LaOs2"}, "name": "LaOs₂ on 3C-SiC(110)", "semiconductor": "3C-SiC", "semiconductor_face": "(110)", "contact": "LaOs2", "contact_structure": "relaxed from COD 1537874", "contact_space_group": "Fd-3m", "spin": "none, so any magnetic order is left out", "terminating_element": null, "segregated_element": null, "method": "Periodic cells of alternating semiconductor and contact, each with two interfaces and its own orientation of the contact, which takes the strain. The learned potential PET-MAD chose each cell's endings and arrangement. Our DFT code then relaxed all but the semiconductor's middle in r²SCAN (PAW, 480 eV). A barrier joins r²SCAN's Fermi level to the bulk's HSE06 band edges through the electrostatic potential in that middle, with spin–orbit coupling in the valence edge. It and the interface energy are means of the cell's two interfaces. The interface energy is against the bulk semiconductor and the strained contact, whose strain energy is the learned potential's, at the chemical potentials given, which are in the middle of any range that is left free, and against the pure element for any added atoms. That with no reservoir has each cell at the potentials that favour it least, of those that the two crystals allow. A relaxation has settled once its forces are under 0.12 eV/Å and the next step promises under 0.03 eV, or once they are under 0.35 eV/Å and two steps have gained under 0.03 eV.", "check_against_measurements": {"summary": "This method failed its comparison with measurements on such contacts. Against 8 published barriers of cleanly laid or reacted contacts on bare 6H-SiC, it was 0.39 eV off (root mean square), and 0.18 eV too high on average. Seven more, on oxygen-covered 3C-SiC, were 0.71 eV too low. Over all 15, the difference between two contacts was 0.51 eV off, which is worse than the 0.41 eV of predicting none, and had the right sign in only 12 of 23 pairs that differ by 0.2 eV or more. Most compounds, and interface energies, are unchecked. The calculated gaps are 0.11 to 0.14 eV under the measured ones in Hara's thesis (Kyoto University). So these values are this method's, and aren't known to be a real contact's.", "properties": {}}, "notes": ["with one cell, the barrier is that of the arrangement found, and another search could give a different one", "every interface is clean and at 0 K; the search lets the outer 3 to 4 Å of each crystal mix, which for a reactive metal can take up most or all of the contact, as that may be only 11 Å thick", "the search is short and can miss the lowest arrangement, and the barriers have no image lowering or band bending", "the k-mesh is shifted to leave out the zone's centre, so states at a band's very edge aren't sampled; a negative barrier means that the Fermi level lies in the band, and its size is rough", "VASP supplied the band edges' small steps from the k-mesh to the true extrema, and the spin–orbit shift"], "electron_barrier_eV": 0.42, "hole_barrier_eV": 1.8, "hse06_band_gap_eV": 2.22, "interface_energy_J_per_m2": 1.4, "interface_energy_with_no_reservoir_J_per_m2": 1.7, "values_are": "means over the cells", "cells_without_a_result": 0, "barrier_standard_error_eV": 0.27, "barrier_standard_error_is": "from the 0.27 eV by which such a contact's cells usually scatter", "chemical_potentials_against_the_elements_eV": {"Si": -0.36, "C": -0.36, "La": -0.05, "Os": -0.02}, "cells": [{"contact_face": "(110)", "contact_strains_percent": [-2.4, -2.4], "area_angstrom2": 40.2, "formula": "C35La10Os18Si39", "electron_barrier_eV": 0.42, "hole_barrier_eV": 1.8, "interface_energy_J_per_m2": 1.4, "k_mesh": [6, 4, 1], "largest_force_eV_per_angstrom": 0.22, "relaxation_settled": true, "thickest_mixed_layer_angstrom": 0.0, "contact_atoms": 28, "contact_atoms_over_3.6_angstrom_from_the_semiconductors": 20, "structure_from_the_learned_potential": {"lattice_angstrom": [[3.079, 4.354, 0.0], [-6.157, 4.354, 0.0], [-0.017, -0.014, 33.981]], "species": ["La", "Os", "La", "Os", "Os", "Os", "La", "La", "Os", "Os", "Si", "C", "Si", "Si", "Si", "C", "Si", "C", "Si", "C", "C", "C", "Si", "C", "Si", "Si", "Si", "C", "Si", "C", "Si", "C", "Si", "C", "Si", "C", "Si", "C", "Si", "C", "Si", "C", "Si", "C", "Si", "C", "Si", "C", "Si", "C", "Si", "C", "Si", "C", "Si", "C", "Si", "C", "Si", "C", "Si", "C", "Si", "C", "Si", "C", "Si", "C", "Si", "C", "Si", "C", "Si", "C", "Si", "C", "Si", "C", "Si", "C", "Si", "Si", "C", "Si", "Os", "Os", "La", "La", "Os", "Os", "Os", "La", "Os", "La", "Os", "Os", "Os", "La", "La", "Os", "Os", "Os"], "cartesian_positions_angstrom": [[-3.219, 7.278, -14.959], [-3.178, 2.443, -14.949], [-0.057, 1.784, -14.803], [-1.701, 4.517, -14.896], [0.487, 4.632, -13.748], [-3.888, 4.533, -13.582], [-1.839, 6.411, -12.134], [-1.544, 2.594, -11.773], [1.273, 3.499, -11.724], [-4.684, 5.356, -11.376], [2.894, 4.254, -10.154], [-1.426, 5.372, -9.924], [0.2, 4.481, -9.871], [-3.114, 4.585, -9.846], [-4.584, 6.476, -8.555], [-3.082, 7.635, -8.517], [-1.534, 6.535, -8.487], [-3.095, 3.287, -8.473], [-1.572, 2.157, -8.451], [0.028, 3.216, -8.471], [-4.613, 5.431, -6.957], [-1.534, 5.454, -6.928], [0.0, -0.002, -6.951], [1.532, 5.43, -6.921], [-0.007, 4.332, -6.919], [-3.07, 4.364, -6.912], [-1.537, 6.532, -5.384], [-3.076, 3.265, -5.387], [-4.618, 6.528, -5.401], [-3.078, 7.621, -5.404], [-1.541, 2.176, -5.379], [-0.002, 3.258, -5.385], [-3.079, 4.354, -3.848], [-1.539, 5.442, -3.848], [-6.157, 4.354, -3.848], [-4.618, 5.442, -3.848], [0.0, 4.354, -3.848], [-1.539, 1.088, -3.848], [-1.539, 6.531, -2.309], [-3.079, 3.265, -2.309], [-4.618, 6.531, -2.309], [-3.079, 7.619, -2.309], [-1.539, 2.177, -2.309], [0.0, 3.265, -2.309], [-3.079, 4.354, -0.77], [-1.539, 5.442, -0.77], [-6.157, 4.354, -0.77], [-4.618, 5.442, -0.77], [0.0, 4.354, -0.77], [-1.539, 1.088, -0.77], [-1.539, 6.531, 0.77], [-3.079, 3.265, 0.77], [-4.618, 6.531, 0.77], [-3.079, 7.619, 0.77], [-1.539, 2.177, 0.77], [0.0, 3.265, 0.77], [-3.079, 4.354, 2.309], [-1.539, 5.442, 2.309], [-6.157, 4.354, 2.309], [-4.618, 5.442, 2.309], [0.0, 4.354, 2.309], [-1.539, 1.088, 2.309], [-1.539, 6.531, 3.848], [-3.079, 3.265, 3.848], [-4.618, 6.531, 3.848], [-3.079, 7.619, 3.848], [-1.539, 2.177, 3.848], [0.0, 3.265, 3.848], [-3.073, 4.363, 5.375], [-1.537, 5.454, 5.392], [-6.158, 4.35, 5.403], [-4.616, 5.431, 5.403], [-0.007, 4.333, 5.384], [-1.548, 1.078, 5.387], [-1.57, 2.154, 6.918], [0.029, 3.209, 6.93], [-1.536, 6.538, 6.952], [-3.096, 3.286, 6.94], [-4.575, 6.471, 6.998], [-3.084, 7.64, 6.972], [-3.145, 4.611, 8.294], [0.174, 4.456, 8.344], [-1.438, 5.372, 8.392], [2.858, 4.275, 8.601], [-4.71, 5.341, 9.863], [1.254, 3.478, 10.192], [-1.587, 2.591, 10.236], [-1.876, 6.402, 10.602], [-3.915, 4.518, 12.066], [0.461, 4.62, 12.212], [-1.725, 4.503, 13.372], [-0.083, 1.768, 13.258], [-3.199, 2.424, 13.416], [-3.244, 7.264, 13.42], [-4.01, 4.529, 14.888], [0.671, 4.514, 14.846], [-0.163, 0.246, 16.221], [-1.682, 6.155, 16.224], [-1.678, 2.911, 16.224], [1.328, 2.363, 16.22], [0.679, 4.516, 17.604], [-4.008, 4.529, 17.566]]}, "structure_relaxed_in_r2scan": {"lattice_angstrom": [[3.079, 4.354, 0.0], [-6.157, 4.354, 0.0], [-0.035, 0.012, 34.181]], "species": ["La", "Os", "La", "Os", "Os", "Os", "La", "La", "Os", "Os", "Si", "C", "Si", "Si", "Si", "C", "Si", "C", "Si", "C", "C", "C", "Si", "C", "Si", "Si", "Si", "C", "Si", "C", "Si", "C", "Si", "C", "Si", "C", "Si", "C", "Si", "C", "Si", "C", "Si", "C", "Si", "C", "Si", "C", "Si", "C", "Si", "C", "Si", "C", "Si", "C", "Si", "C", "Si", "C", "Si", "C", "Si", "C", "Si", "C", "Si", "C", "Si", "C", "Si", "C", "Si", "C", "Si", "C", "Si", "C", "Si", "C", "Si", "Si", "C", "Si", "Os", "Os", "La", "La", "Os", "Os", "Os", "La", "Os", "La", "Os", "Os", "Os", "La", "La", "Os", "Os", "Os"], "cartesian_positions_angstrom": [[-2.987, 7.189, -15.039], [-2.974, 2.266, -14.971], [0.13, 1.685, -14.841], [-1.585, 4.387, -14.997], [0.553, 4.532, -13.731], [-3.714, 4.422, -13.523], [-1.8, 6.344, -12.205], [-1.534, 2.593, -11.834], [1.298, 3.432, -11.714], [-4.678, 5.322, -11.435], [2.974, 4.167, -10.19], [-1.429, 5.398, -9.951], [0.209, 4.512, -9.874], [-3.147, 4.627, -9.838], [-4.565, 6.485, -8.533], [-3.075, 7.645, -8.498], [-1.524, 6.544, -8.5], [-3.095, 3.308, -8.477], [-1.595, 2.136, -8.488], [0.026, 3.202, -8.495], [-4.614, 5.441, -6.943], [-1.535, 5.454, -6.931], [0.004, 0.003, -6.943], [1.532, 5.428, -6.924], [-0.008, 4.326, -6.931], [-3.071, 4.366, -6.914], [-1.532, 6.53, -5.391], [-3.07, 3.267, -5.384], [-4.618, 6.529, -5.398], [-3.077, 7.618, -5.396], [-1.538, 2.171, -5.388], [-0.001, 3.26, -5.384], [-3.079, 4.354, -3.848], [-1.539, 5.442, -3.848], [-6.157, 4.354, -3.848], [-4.618, 5.442, -3.848], [0.0, 4.354, -3.848], [-1.539, 1.088, -3.848], [-1.539, 6.531, -2.309], [-3.079, 3.265, -2.309], [-4.618, 6.531, -2.309], [-3.079, 7.619, -2.309], [-1.539, 2.177, -2.309], [0.0, 3.265, -2.309], [-3.079, 4.354, -0.77], [-1.539, 5.442, -0.77], [-6.157, 4.354, -0.77], [-4.618, 5.442, -0.77], [0.0, 4.354, -0.77], [-1.539, 1.088, -0.77], [-1.539, 6.531, 0.77], [-3.079, 3.265, 0.77], [-4.618, 6.531, 0.77], [-3.079, 7.619, 0.77], [-1.539, 2.177, 0.77], [0.0, 3.265, 0.77], [-3.079, 4.354, 2.309], [-1.539, 5.442, 2.309], [-6.157, 4.354, 2.309], [-4.618, 5.442, 2.309], [0.0, 4.354, 2.309], [-1.539, 1.088, 2.309], [-1.539, 6.531, 3.848], [-3.079, 3.265, 3.848], [-4.618, 6.531, 3.848], [-3.079, 7.619, 3.848], [-1.539, 2.177, 3.848], [0.0, 3.265, 3.848], [-3.072, 4.365, 5.374], [-1.535, 5.456, 5.391], [-6.149, 4.354, 5.403], [-4.612, 5.444, 5.398], [-0.001, 4.334, 5.388], [-1.538, 1.081, 5.384], [-1.585, 2.141, 6.95], [0.03, 3.216, 6.958], [-1.518, 6.55, 6.959], [-3.086, 3.311, 6.941], [-4.566, 6.49, 6.988], [-3.074, 7.645, 6.962], [-3.148, 4.636, 8.298], [0.215, 4.526, 8.336], [-1.428, 5.405, 8.412], [2.981, 4.167, 8.651], [-4.677, 5.328, 9.9], [1.307, 3.438, 10.174], [-1.526, 2.605, 10.296], [-1.793, 6.348, 10.674], [-3.714, 4.428, 11.993], [0.546, 4.555, 12.178], [-1.588, 4.409, 13.472], [0.103, 1.699, 13.308], [-2.994, 2.282, 13.453], [-3.003, 7.214, 13.499], [-3.742, 4.538, 14.898], [0.893, 4.422, 14.916], [-0.066, 0.141, 16.319], [-1.405, 6.139, 16.332], [-1.424, 2.867, 16.329], [1.579, 2.124, 16.317], [0.9, 4.424, 17.745], [-3.766, 4.522, 17.751]]}}], "notes_on_the_results": {"notes": ["the search could add or remove atoms at the chemical potentials given, as if from a reservoir, and the interface energy includes what that gained; had the two crystals been their only source, with pure elements left over, the same cells would give 1.70 J/m², or less if those elements reacted in turn"]}, "run_times": ["structure search with the learned potential PET-MAD (102 atoms): 349 s on 16 vCPUs (Intel Xeon).", "r²SCAN relaxation in our DFT code (102 atoms): 352 s on 16 vCPUs (Intel Xeon).", "r²SCAN single point in our DFT code (102 atoms): 315 s on 16 vCPUs (Intel Xeon)."]}